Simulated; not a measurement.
{"formula": "Sc2RuAg3", "space_group": "P4/mmm", "property": "optical response and colour of a metal", "method": {"name": "r²SCAN", "program": "dft", "known_error": "In our tests on 21 metals, its reflectance near 633 nm missed the measured one by 4 percentage points in the median, but by 19 to 28 in copper, TiN and AuAl₂, and in an earlier test by 38 in VN."}, "notes": ["The spectrum is that of independent particles, without local fields or spin–orbit coupling. The free electrons' damping isn't calculated, but taken as 0.1 eV. The transitions between bands are smeared by 0.1 eV, and their lifetimes, which would smooth peaks and dips, are left out.", "A reflectance is a flat surface's at normal incidence, and the colour is that of its mirror reflection in daylight. They and ε are means over polarisations. The film is free-standing and has that mean ε, and the sunlight is AM1.5G. The sphere is far smaller than the wavelength, and a value for a range is a mean over photon energy.", "r²SCAN puts the filled d bands of Ag too high, so any transitions from them begin too low, in a true metal by some tenths of an eV.", "The lowest plasmon is taken as the first energy at which ε₁ rises through zero with an ε₂ under 2, or under 5 if that zero is sharp. The strongest peak of energy loss can lie far higher. Over 8 eV ε₁ often grazes zero, so the plasmon can be many eV wide, and another zero could have counted. Its energy hasn't been tested against measurement."], "values": {"unscreened_plasma_energy_of_free_electrons_eV": 4.95, "least_unscreened_plasma_energy_over_polarisations_eV": 4.02, "polarisation_of_plasmon_and_onset": "along c", "lowest_plasmon_eV": 9.41, "interband_onset_eV": null, "reflectance_percent": {"450 nm": 44, "550 nm": 53, "633 nm": 58, "650 nm": 58}, "permittivity_at_633_nm": {"ε1": -4.1, "ε2": 14}, "interband_ε2": {"0.5 eV": 48, "0.75 eV": 57, "1 eV": 33, "1.25 eV": 27, "1.5 eV": 20, "2 eV": 14, "3 eV": 11, "5 eV": 7.5}, "plasmonic_quality_−ε1/ε2_at_633_nm": 0.28, "colour_CIELAB": {"L*": 78, "a*": 2, "b*": 9, "C*": 9}, "sunlight_absorbed_by_an_opaque_piece_percent": 39, "daylight_through_a_10_nm_film_percent": 32, "width_of_hyperbolic_range_eV": 0.0, "absorption_of_a_small_sphere_in_water_um2_per_um3": {"400 to 700 nm": 21, "700 to 1350 nm": 5.0}, "mean_interband_ε2_from_800_to_2500_nm": 38}, "structure": {"cell": {"a": 3.286, "c": 9.883}, "sites": [["Sc", "2g", 0, 0, 0.1532], ["Ru", "1c", 0.5, 0.5, 0], ["Ag", "1b", 0, 0, 0.5], ["Ag", "2h", 0.5, 0.5, 0.3366]], "relaxed_in": "r²SCAN", "starting_structure": "a calculated one, made by putting other elements into a structure from the Materials Project or the Crystallography Open Database and relaxing it with the learned potential PET-OMat"}, "ground_state": {"method": "r²SCAN", "program": "dft", "energy_above_hull_meV_per_atom": 12, "magnetic_order": "none"}, "notes_on_the_results": {"notes": ["The free electrons' plasma energy is 4.95 eV (4.0 across c and 6.4 along c). The plasmon is given for light polarised along c, where the crystal conducts best. That polarisation's ε₁ first rises through zero at 3.01 eV, but with an ε₂ of 7.1 that is too damped to count as a plasmon. The lowest zero that is sharp, or has little loss, is the plasmon at 9.41 eV.", "Up to 8 eV, the mean ε₂ of the transitions between bands has local peaks of 62 at 0.7 eV and 13 at 4.0 eV. For light polarised along c, the ε₂ of the transitions between bands is already over 1 at 0.3 eV, the lowest energy that is looked at, so no onset is given. A clear window, in which it stays under 1 just above the plasmon, is looked for only where the plasmon lies under 5 eV.", "At 633 nm, by axis, ε is −0.87 + 17i across c and −10 + 9.8i along c. Depending on the polarisation, it reflects 52% across c and 69% along c, a contrast of 17 points.", "Between 0.5 and 5 eV, a small sphere of it in water absorbs with its most prominent peak at 3.56 eV, where its cross-section for each volume is 31 μm² per μm³ and ε is 0.28 + 11i for the polarisation that absorbs most. By 5 eV that cross-section has risen further, to 70. The sphere's plasmon needs ε₁ near −3.5 and a small ε₂.", "From 3.94 eV to 4.23 eV, ε₁ is negative for one polarisation and positive for another, and that is the widest of several such stretches. But to count as hyperbolic it has to be larger in size than ε₂ in both, and no such range is 0.05 eV wide. Within that stretch it comes nearest at 4.12 eV, where ε is −2.4 + 14i across c and 1.1 + 12i along c."]}, "run_times": {"this_property": ["r²SCAN single point with independent-particle optics (6 atoms, 588 k-points, 147-point k-mesh for the optics, 96 bands, k·p interpolation between the k-points): 36 s on 4 vCPUs (AMD EPYC)."]}}